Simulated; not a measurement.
{"formula": "Ca2AgIn3", "space_group": "Pmm2", "property": "orbital make-up of the electronic states", "method": {"name": "r²SCAN, with Löwdin's projections of the states", "program": "our DFT code", "known_error": "In our tests on 61 crystals, our DFT code and VASP agreed within 0.05 eV on a centre and 1 point on a share nine times in ten, but another choice of orbitals often changes a share by 10 to 60% of itself, and typically moves a centre by 0.1 eV, or by 0.3 for an early metal's d and 0.7 for a metal's p."}, "notes": ["Our DFT code projects the states on free atoms' orbitals, made orthogonal by Löwdin's method, and our own script averages over energy, so counts and shares are approximate.", "A shell's centre is the mean energy of the middle 80% of its filled states, over all its element's atoms, and its marks are the means around their 10% and 90% points. Its count includes its share of the bonds, so a formally empty shell has one too.", "Energies are from the Fermi level, and states are counted down to −12 eV, or −17 for In 5s and In 5p. A shell may have gaps between its marks, so its centre is a mean and needn't be a level. Weight in a distant band can pull a mark far out, and the centre too.", "Densities of states are of both spins, and are converged to about 5%, except beside narrow peaks and in dips. Those at the Fermi level are averaged over about 0.1 eV, so beside a steep edge they take in its tail.", "The rest of the states lies in shells that aren't named, such as most elements' outer s, or in no orbital, as between the atoms. Most metals' empty p shells aren't projected on, so their neighbours' counts and shares take in part of that weight.", "The empty d shell of Ca is projected on for the shares, and not for the counts.", "The d shell of Ca is wide enough to take in part of the neighbours' states, so its weight at the Fermi level can be too high.", "These states are calculated without spin–orbit coupling, which would split In 5p."], "structure": {"cell": {"a": 3.71, "b": 4.892, "c": 8.536}, "sites": [["Ca", "1a", 0, 0, 0], ["Ca", "1b", 0, 0.5, 0.4796], ["Ag", "1c", 0.5, 0, 0.3185], ["In", "1c", 0.5, 0, 0.6445], ["In", "1d", 0.5, 0.5, 0.1631], ["In", "1d", 0.5, 0.5, 0.8252]], "relaxed_in": "r²SCAN", "starting_structure": "a calculated one from the Alexandria database"}, "values": {"filled_shells": {"Ag 4d": {"electrons_per_atom": 9.8, "centre_eV": -4.99, "lower_mark_eV": -5.5, "upper_mark_eV": -4.4}, "In 5s": {"electrons_per_atom": 1.3, "centre_eV": -5.75, "lower_mark_eV": -7.8, "upper_mark_eV": -2.2}, "In 5p": {"electrons_per_atom": 2.7, "centre_eV": -2.28, "lower_mark_eV": -5.9, "upper_mark_eV": -0.5}}, "states_at_the_fermi_level_per_eV_per_atom": 0.36, "mean_states_per_eV_per_atom_in_ranges_from_the_fermi_level": {"−1.5 to 0 eV": 0.45, "−0.3 to 0 eV": 0.35, "0 to 0.3 eV": 0.36, "0 to 1.5 eV": 0.42}, "shares_at_the_fermi_level_percent": {"In 5p": 57, "Ca 3d": 31, "In 5s": 4, "Ag 4d": 2, "the rest": 6}, "states_at_the_fermi_level_per_eV_per_atom_of_its_element": {"Ca 3d": 0.34, "Ag 4d": 0.039, "In 5s": 0.027, "In 5p": 0.4}}, "ground_state": {"method": "r²SCAN", "program": "our DFT code", "energy_above_hull_meV_per_atom": 23, "magnetic_order": "none"}, "notes_on_the_results": {"notes": ["Within 1.5 eV of the Fermi level the density of states, per eV and atom and averaged over about 0.1 eV, is highest (0.56) at the lower end of that range. Within 1.5 eV of the Fermi level it is lowest (0.34) at −0.05 eV."]}, "run_times": {"this_property": ["Our DFT code, r²SCAN single point with density of states, 2 runs (6 atoms, 280 k-points, 2,016-point k-mesh for the density of states): 29 to 35 s each on 16 vCPUs (AMD EPYC).", "Of these, the runs added for the analysis of the shells (methods run: r²SCAN) used 7.7 vCPU-minutes.", "Of these, the runs added for the analysis of the Fermi level (methods run: r²SCAN) used 9.3 vCPU-minutes.", "A calculation may also rest on runs that weren't added for it."]}}